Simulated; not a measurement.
{"formula": "WMoPt3", "space_group": "C2/m", "property": "orbital make-up of the electronic states", "method": {"name": "r²SCAN, with Löwdin's projections of the states", "program": "our DFT code", "known_error": "In our tests on 61 crystals, our DFT code and VASP agreed within 0.05 eV on a centre and 1 point on a share nine times in ten, but another choice of orbitals often changes a share by 10 to 60% of itself, and typically moves a centre by 0.1 eV, or by 0.3 for an early metal's d and 0.7 for a metal's p."}, "notes": ["Our DFT code projects the states on free atoms' orbitals, made orthogonal by Löwdin's method, and our own script averages over energy, so counts and shares are approximate.", "A shell's centre is the mean energy of the middle 80% of its filled states, over all its element's atoms, and its marks are the means around their 10% and 90% points. Its count includes its share of the bonds, so a formally empty shell has one too.", "Energies are from the Fermi level, and states are counted down to −12 eV, or −17 for W 5d and Mo 4d. A shell may have gaps between its marks, so its centre is a mean and needn't be a level. Weight in a distant band can pull a mark far out, and the centre too.", "Densities of states are of both spins, and are converged to about 5%, except beside narrow peaks and in dips. Those at the Fermi level are averaged over about 0.1 eV, so beside a steep edge they take in its tail.", "The rest of the states lies in shells that aren't named, such as most elements' outer s, or in no orbital, as between the atoms. Most metals' empty p shells aren't projected on, so their neighbours' counts and shares take in part of that weight.", "These states are calculated without spin–orbit coupling, which would split Pt 5d and W 5d."], "structure": {"cell": {"a": 14.402, "b": 3.905, "c": 5.582, "beta": 103.1}, "sites": [["W", "4i", 0.1013, 0, 0.0472], ["Mo", "4i", 0.3042, 0, 0.6457], ["Pt", "4i", 0.1087, 0, 0.5522], ["Pt", "4i", 0.2969, 0, 0.1469], ["Pt", "4i", 0.4967, 0, 0.7563]], "relaxed_in": "r²SCAN", "starting_structure": "a calculated one from the Alexandria database"}, "values": {"filled_shells": {"W 5d": {"electrons_per_atom": 4.9, "centre_eV": -3.18, "lower_mark_eV": -6.5, "upper_mark_eV": -0.5}, "Mo 4d": {"electrons_per_atom": 5.2, "centre_eV": -3.02, "lower_mark_eV": -6.3, "upper_mark_eV": -0.6}, "Pt 5d": {"electrons_per_atom": 8.8, "centre_eV": -4.22, "lower_mark_eV": -6.5, "upper_mark_eV": -1.6}}, "states_at_the_fermi_level_per_eV_per_atom": 0.65, "mean_states_per_eV_per_atom_in_ranges_from_the_fermi_level": {"−1.5 to 0 eV": 0.75, "−0.3 to 0 eV": 0.66, "0 to 0.3 eV": 0.63, "0 to 1.5 eV": 0.73}, "shares_at_the_fermi_level_percent": {"Pt 5d": 40, "Mo 4d": 30, "W 5d": 22, "the rest": 9}, "states_at_the_fermi_level_per_eV_per_atom_of_its_element": {"W 5d": 0.72, "Mo 4d": 0.97, "Pt 5d": 0.43}}, "ground_state": {"method": "r²SCAN", "program": "our DFT code", "energy_above_hull_meV_per_atom": 93, "magnetic_order": "none"}, "notes_on_the_results": {"notes": ["Within 1.5 eV of the Fermi level the density of states, per eV and atom and averaged over about 0.1 eV, is highest (0.85) at the lower end of that range. Within 1.5 eV of the Fermi level it is lowest (0.62) at +0.20 eV."]}, "run_times": {"this_property": ["Our DFT code, r²SCAN single point with density of states (10 atoms, 700 k-points, 3,888-point k-mesh for the density of states): 53 s on 16 vCPUs (AMD EPYC)."]}}